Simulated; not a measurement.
{"formula": "Fr2PaI6", "space_group": "Fm-3m", "property": "magnetic ground state among collinear orders", "method": {"name": "r²SCAN+rVV10", "program": "dft", "known_error": "On compounds of Ce, Yb and the actinides in our tests, it told rightly whether a magnet has a net moment or is an antiferromagnet in 29 of 41, and gave moments to 30 of 43 that have no magnetic order."}, "notes": ["The moments are spins alone, and a site's is that within a sphere whose radius is about 0.4 of its atom's shortest bond.", "The values with spin–orbit coupling rest on a further run, with no atom moved and the spins started along c. All the others leave it out.", "Nearly all the compounds of Fr from which the hull is built are copies of like elements' compounds, so a missing competing phase is likelier than usual.", "Few compounds of Pa have been made, so a missing competing phase is likelier than usual.", "A partly filled 5f shell has several states in r²SCAN, and a calculation can end in one that is up to 0.1 eV per atom above the lowest, with another gap and another ranking of the magnetic orders.", "The moments on protactinium are the spins alone, without the orbital moment, which opposes the spin and is usually as large or larger. The real moments on protactinium, and their order, may be quite different, or they may vanish.", "r²SCAN puts the filled 5f levels of protactinium too high and the empty ones too low, so the real gap may be much wider than r²SCAN's, as it was by 1.5 to 2 eV in our tests of three dioxides.", "With spin–orbit coupling a gap in r²SCAN+rVV10 is usually too narrow, so it needn't be nearer the real one than the gap without."], "caution": "Some of these results are doubtful; see the notes after them.", "values": {"magnetic_order": "antiferromagnetic", "kind_of_order_is_decided_in_this_method": true, "net_moment_μB_per_formula_unit": 0.0, "site_moments_μB": {"Pa": [1.03, -1.03]}, "with_spin_orbit": {"sizes_of_spin_moments_μB": {"Pa": 0.95}}, "without_it_on_the_same_k_points": {"sizes_of_spin_moments_μB": {"Pa": 1.03}}, "list_of_orders": [{"order": "the ground state's order (spins opposed in 2/3 of the Pa–Pa pairs at 8.43 Å)", "energy_meV_per_magnetic_atom": -0.6}, {"order": "spins opposed in half of the Pa–Pa pairs at 8.43 Å", "energy_meV_per_magnetic_atom": -0.4}, {"order": "parallel spins", "energy_meV_per_magnetic_atom": 0}, {"order": "no moments", "energy_meV_per_magnetic_atom": 610}]}, "structure": {"cell": {"a": 11.926}, "sites": [["Fr", "8c", 0.25, 0.25, 0.25], ["Pa", "4a", 0, 0, 0], ["I", "24e", 0.2536, 0, 0]], "relaxed_in": "r²SCAN+rVV10", "starting_structure": "a guess, made by putting other elements into another crystal's structure, with its cell estimated from like compounds, by learned potentials and a fit to DFT's volumes"}, "ground_state": {"method": "r²SCAN+rVV10", "program": "dft", "energy_above_hull_meV_per_atom": 0}, "notes_on_the_results": {"notes": ["By their coarse meshes of k-points, the list's energies can be several meV off.", "Spins are opposed in 2/3 of the Pa–Pa pairs at 8.43 Å and in none at 11.93 Å. The spins form alternating (100) layers, 6.0 Å apart. With its spins parallel, the net moment is 1.00 μB per formula unit, which counts the spin outside the spheres too. The spins lie 8.4 Å or more apart and hardly couple, so they would be paramagnetic at all but the lowest temperatures.", "This is the lowest state found from four collinear starts. The list's distances and energies, per Pa, are from rougher runs with fewer k-points, on the structure relaxed from parallel spins. With the full k-points, and relaxed only where that promised a gain, this state lies 0.6 meV per Pa below parallel spins. Relaxing this order promised next to no gain, so its structure is the one to which the parallel start relaxed. In the list, the state at +610 is a metal.", "The ground state's band edges weren't searched for again with spin–orbit coupling, so its gap with that may be too wide."]}}